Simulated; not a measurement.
{"formula": "BaSnO3", "space_group": "Pm-3m", "property": "phonon spectrum", "method": {"name": "harmonic phonons by finite displacements in r²SCAN", "program": "The DFT code for the forces and phonopy 4.13 for the interpolation, with our own scripts for the force constants and sums", "known_error": "In our tests of r²SCAN on insulators without moments, the highest optical frequency at Γ, without any longitudinal shift, was typically 1.3% from the measured one (91 crystals) and the entropy at 298 K 1.2% (62), with nine in ten within about 6 and 4%, but one soft polar mode was 30% too low."}, "notes": ["The force constants are from frozen waves at 10 distinct wavevectors, on a superlattice that is at least 16 Å across.", "The LO–TO splitting is from Born charges and ε∞ found by perturbation theory with r²SCAN.", "The optical frequencies at Γ are without the shift of the longitudinal modes.", "The sums over the modes are given whether or not the crystal survives to each temperature, and leave out anharmonicity and thermal expansion.", "An instability between the calculated wavevectors could be missed, as could a weak one to a uniform strain.", "The Debye temperature is that of a Debye spectrum with the same mean frequency, and can lie far from the usual one, which rests on the sound waves.", "The dispersion's lines are in the reciprocal axes of the conventional cell, and run from Γ up to the wave that doubles the primitive cell. A point with * is interpolated, which is least sure for the lowest branches, and can make a real mode imaginary. At ζ = 0 the longitudinal modes have their shift for that direction.", "The values leave out spin–orbit coupling.", "The remaining notes are on the crystal's structure and ground state.", "The gap of an oxide of Zn, Cd, In or tetravalent Sn in r²SCAN is often half the real one."], "structure": {"cell": {"a": 4.131}, "sites": [["Ba", "1a", 0, 0, 0], ["Sn", "1b", 0.5, 0.5, 0.5], ["O", "3c", 0, 0.5, 0.5]], "relaxed_in": "r²SCAN", "starting_structure": "a calculated one from the Open Quantum Materials Database"}, "values": {"has_imaginary_modes": false, "highest_frequency_cm-1": 754, "optical_frequencies_at_gamma_cm-1": [132, 132, 132, 230, 230, 230, 247, 247, 247, 615, 615, 615], "highest_longitudinal_frequency_at_gamma_cm-1": 710, "frequencies_at_zone_boundary_cm-1": {"R": [77, 77, 77, 117, 117, 117, 271, 271, 271, 345, 345, 345, 468, 468, 754], "M": [93, 104, 104, 116, 159, 223, 223, 273, 273, 318, 318, 397, 471, 621, 732], "X": [96, 96, 129, 129, 144, 221, 255, 255, 257, 257, 264, 417, 619, 619, 687]}, "dispersion_cm-1": {"(ζ, 0, 0)": {"ζ = 0": [0, 0, 0, 132, 132, 148, 230, 230, 230, 247, 247, 390, 615, 615, 710], "ζ = 1/8*": [37, 37, 62, 132, 132, 159, 234, 234, 236, 249, 249, 394, 616, 616, 708], "ζ = 1/4": [68, 68, 108, 132, 132, 185, 242, 242, 248, 253, 253, 403, 617, 617, 700], "ζ = 3/8*": [88, 88, 130, 130, 135, 211, 251, 251, 256, 256, 259, 413, 618, 618, 691], "ζ = 1/2": [96, 96, 129, 129, 144, 221, 255, 255, 257, 257, 264, 417, 619, 619, 687]}, "(ζ, ζ, 0)": {"ζ = 0": [0, 0, 0, 132, 132, 148, 230, 230, 230, 247, 247, 390, 615, 615, 710], "ζ = 1/8*": [49, 52, 85, 132, 145, 152, 224, 237, 250, 250, 254, 397, 602, 616, 715], "ζ = 1/4": [83, 85, 119, 139, 164, 183, 207, 253, 259, 278, 284, 404, 561, 618, 722], "ζ = 3/8*": [94, 99, 111, 143, 153, 213, 217, 268, 269, 306, 308, 401, 504, 621, 729], "ζ = 1/2": [93, 104, 104, 116, 159, 223, 223, 273, 273, 318, 318, 397, 471, 621, 732]}, "(ζ, ζ, ζ)": {"ζ = 0": [0, 0, 0, 132, 132, 148, 230, 230, 230, 247, 247, 390, 615, 615, 710], "ζ = 1/8*": [59, 59, 101, 145, 145, 147, 216, 242, 242, 264, 264, 399, 602, 602, 722], "ζ = 1/4": [95, 95, 108, 162, 162, 176, 207, 247, 247, 308, 308, 395, 561, 561, 740], "ζ = 3/8*": [108, 112, 112, 116, 131, 131, 256, 262, 262, 337, 337, 365, 502, 502, 751], "ζ = 1/2": [77, 77, 77, 117, 117, 117, 271, 271, 271, 345, 345, 345, 468, 468, 754]}}, "density_of_states": {"bin_width_cm-1": 40, "percent_of_modes": [0, 2, 18, 10, 9, 7, 17, 7, 3, 3, 3, 1, 2, 2, 3, 5, 0, 2, 5]}, "mean_frequency_cm-1": 291, "mean_frequency_by_element_cm-1": {"Ba": 111, "Sn": 219, "O": 376}, "debye_temperature_of_the_mean_frequency_K": 559, "widest_gap_cm-1": 66, "branch_groups": [{"branches": 12, "range_cm-1": [0, 417], "kinetic_energy_percent": {"O": 51, "Ba": 25, "Sn": 24}}, {"branches": 2, "range_cm-1": [468, 621], "kinetic_energy_percent": {"O": 97}}, {"branches": 1, "range_cm-1": [687, 754], "kinetic_energy_percent": {"O": 97}}], "zero_point_energy_meV_per_atom": 54.2, "vibrational_free_energy_meV_per_atom": {"50 K": 54, "100 K": 52, "200 K": 40, "298 K": 19, "600 K": -83, "1000 K": -275}, "vibrational_entropy_J_per_K_mol_atoms": {"50 K": 1.6, "100 K": 6.6, "200 K": 16.4, "298 K": 24.0, "600 K": 39.7, "1000 K": 52.0}, "isochoric_heat_capacity_J_per_K_mol_atoms": {"50 K": 4.1, "100 K": 10.6, "200 K": 17.5, "298 K": 20.6, "600 K": 23.6, "1000 K": 24.4}, "isochoric_specific_heat_at_298_K_J_per_g_K": 0.339, "mean_on_site_force_constant_N_per_m": {"Ba": 113, "Sn": 406, "O": 167}, "rms_displacement_along_one_axis_at_298_K_Å": {"Ba": 0.073, "Sn": 0.05, "O": 0.09}, "rms_displacement_along_one_axis_at_0_K_Å": {"Ba": 0.035, "Sn": 0.028, "O": 0.061}}, "measured": ["Measured: Debye temperature 522 K (ceramic, from elastic constants, 95% dense, ultrasonic pulse-echo).", "Measured: Debye temperature 497 K (cubic, single crystal, calorimetric).", "Measured: highest zone-centre phonon 723 cm⁻¹ (cubic perovskite, single crystal, LO3 mode, flux-grown, far-IR spectroscopy)."], "ground_state": {"method": "r²SCAN", "program": "dft", "energy_above_hull_meV_per_atom": 0, "magnetic_order": "none"}, "notes_on_the_results": {"notes": ["The zone's boundary is listed only where a wave doubles the cell. The softest mode there has 100% of its kinetic energy on O. O moves furthest.", "The remaining notes are on the crystal's structure and ground state.", "The crystal's relaxation began in space group Imma with 10 atoms in the primitive cell, and ended within 0.03 Å of the higher symmetry of space group Pm-3m."]}, "run_times": {"this_property": ["r²SCAN single point, 5 runs (5 atoms, 8×8×8 k-mesh): 8 to 20 s each on 4 vCPUs (AMD EPYC), summing to 78 s.", "r²SCAN single point, 20 runs: from 10 s (10 atoms, 256 k-points) to 22 s (20 atoms, 128 k-points) on 16 vCPUs (AMD EPYC), summing to 5.3 min.", "r²SCAN DFPT permittivity and Born charges with their ground state (5 atoms, 256 k-points, further k-points of its own for the field's response): 20 s on 4 vCPUs (AMD EPYC).", "phonopy, phonon spectrum and thermal properties from given force constants (5 atoms): 2 s on 4 vCPUs (Intel Xeon).", "phonopy, phonon density of states from given force constants (5 atoms): 2 s on 4 vCPUs (Intel Xeon).", "phonopy, phonon dispersion from given force constants (5 atoms): 1 s on 4 vCPUs (Intel Xeon).", "Together these used 92 vCPU-minutes."]}}